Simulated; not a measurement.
{"guest": "H", "face": "CsCl-type RuSi(110)", "about": "H on the face and between the atoms under it. That bears on whether it gathers at the face of a growing film of RuSi, or is buried in it. The face was cut from the crystal with a = 2.93 Å, with Ru and Si outermost.", "coverage": "1 H atom in the cell, or 1.4 on each nm²", "method": "Plane-wave PAW DFT in VASP 6.6.1, with its usual datasets at 450 eV. rev-vdW-DF2 made the structures, from the proposals of the learned potential PET-MAD. RPBE, BEEF-vdW and r²SCAN+rVV10 are single points on those, with all lengths scaled to each one's own lattice. The face is an ideal one, in a small cell with no other defect, and energies are electronic unless they say otherwise. The slab is Ru36Si36, 10.4 Å thick with its lowest 24 atoms held, in a cell of 0.73 nm² by 23.9 Å. Its k-mesh is 3×3 for structures and 4×4 shifted for energies, which are extrapolated from a Gaussian smearing of 0.2 eV, and have a dipole correction. The slab's runs have no spin, and each state was tested for a magnet from one start in rev-vdW-DF2. Against rev-vdW-DF2's, lengths are +0.6% in RPBE, +0.3% in BEEF-vdW, -0.6% in r²SCAN+rVV10. A depth is measured from the surface that a ball of radius 4 Å traces as it rolls over the film's nuclei. An atom is on the face where that is negative, shallow down to 2.15 Å, and deep from there to 4.3 Å.", "search": "PET-MAD relaxed 224 starts of the atom, on the face and under it, and found 16 minima that leave the other atoms on their sites. DFT relaxed the lowest few of each zone, and also started in up to three shallow holes where PET-MAD has no minimum. A zone's state is the lowest that ended there. Any structure in which whole planes of the film had slid was set aside, even if lower, since these values are for the unfaulted film. PET-MAD then tried 0 bands between near minima, and 0 pushes of the atom. A top is the highest saddle that DFT converged on the lowest route that was found between two states, and was followed down on both sides. A route may begin at any site on the face whose depth is less than −0.8 Å, since moves along the face are taken to be easier. A lower state or route may exist, and a hop this near the face needn't have the bulk's barrier.", "known_errors": ["Our check against measurements, mostly quoted ones, had only lone atoms in pure metals, with no halogen and only two on a lattice site. It added the interstitials' zero-point energies. For the deepest H's energy against the enthalpy of solution in the bulk, in 14 cases (H), rev-vdW-DF2 was off by a mean 0.11 eV (24% of their mean size), and by 21% in the changes between them, which met our mark. The first figure is 42% in RPBE, 52% in BEEF-vdW and 23% in r²SCAN+rVV10. For the face's state against the deepest, beside the enthalpy of segregation, in 15 cases (C, S, Si and H), rev-vdW-DF2 was off by a mean 0.29 eV (23% of their mean size), and by 56% in the changes between them, which missed our mark. The first figure is 25% in RPBE, 25% in BEEF-vdW and 30% in r²SCAN+rVV10. Those on a lattice site were off by 0.70 eV (50%) and 0.75 eV (79%), against measurements that we had marked beforehand as weak.", "For the barriers against measured ones, most of which are of diffusion in the bulk and were set beside the inner hop's, in 15 cases (C, H, N and O), rev-vdW-DF2 was off by a mean 0.24 eV (18% of their mean size), and by 34% in the changes between them, which missed our mark. The first figure is 17% in RPBE, 19% in BEEF-vdW and 19% in r²SCAN+rVV10.", "In random samples, the differences between a case's states and tops moved by a mean 0.01 eV (1% of their mean size) and at most 0.10 eV, in 174 cases, with two more k-points each way in rev-vdW-DF2. Lone atoms' formation energies then moved by a mean 0.01 eV (1% of their mean size) and at most 0.14 eV, in 171 cases. The Bader charges' grid wasn't tested.", "Our DFT code, a second code with its own datasets, differed on the energies between states and tops by a mean 0.02 eV (1% of their mean size) and at most 0.14 eV, in 122 cases, and in r²SCAN+rVV10 by a mean 0.02 eV (1% of their mean size) and at most 0.15 eV, in 122 cases. It didn't repeat the formation energies.", "On lattice sites, a larger slab moved those differences in rev-vdW-DF2 by a mean 0.11 eV (13% of their mean size) and at most 0.53 eV, in 18 cases, and the formation energies by a mean 0.09 eV (5% of their mean size) and at most 0.59 eV, in 20 cases.", "Between the atoms, a larger slab moved those differences in rev-vdW-DF2 by a mean 0.08 eV (4% of their mean size) and at most 0.37 eV, in 9 cases, and the formation energies by a mean 0.05 eV (4% of their mean size) and at most 0.20 eV, in 9 cases.", "With three times the starts, on the same potential, 1 of 119 states and 1 of 15 tops were new or over 0.05 eV lower."], "states": {"on the face": {"formation_energy_eV": {"from": "½ H2, in the gas", "rev-vdW-DF2": -0.24, "RPBE": -0.1, "BEEF-vdW": -0.05, "r²SCAN+rVV10": -0.28, "range": "0.23 eV, 137% of their mean size", "signs": "agree"}, "in_rev-vdW-DF2": {"depth_Å": -1.64, "height_over_the_clean_face's_outermost_atoms_Å": 1.53, "nearest_neighbours_Å": {"Ru": [1.64]}, "bader_charge_e": -0.14, "largest_move_of_a_film_atom_Å": 0.06, "strain_energy_of_the_film_without_its_guests_on_the_structures_mesh_eV": 0.05, "wavenumbers_cm-1": "288 450 1862", "it_and_its_neighbours_Å": "H 0.00 0.00 1.53; Ru 0.01 0.00 -0.11"}}, "shallow": {"formation_energy_eV": {"from": "½ H2, in the gas", "rev-vdW-DF2": 0.86, "RPBE": 1.01, "BEEF-vdW": 1.1, "r²SCAN+rVV10": 0.91, "range": "0.24 eV, 25% of their mean size", "signs": "agree"}, "energy_over_that_on_the_face_eV": {"rev-vdW-DF2": 1.1, "RPBE": 1.11, "BEEF-vdW": 1.15, "r²SCAN+rVV10": 1.19, "range": "0.09 eV, 8% of their mean size", "signs": "agree"}, "in_rev-vdW-DF2": {"depth_Å": 0.33, "height_over_the_clean_face's_outermost_atoms_Å": -0.49, "nearest_neighbours_Å": {"Ru": [1.84, 1.93, 2.0], "Si": [1.96, 1.97]}, "bader_charge_e": -0.27, "largest_move_of_a_film_atom_Å": 0.46, "strain_energy_of_the_film_without_its_guests_on_the_structures_mesh_eV": 0.47, "wavenumbers_cm-1": "369 789 896", "it_and_its_neighbours_Å": "H 0.00 0.00 -0.49; Ru -0.03 -0.02 -2.33; Ru 1.80 0.62 -0.16; Si -0.62 1.68 0.30; Si 0.57 -1.72 0.27; Ru -1.85 -0.67 -0.16"}}, "deep": {"formation_energy_eV": {"from": "½ H2, in the gas", "rev-vdW-DF2": 1.4, "RPBE": 1.52, "BEEF-vdW": 1.62, "r²SCAN+rVV10": 1.54, "range": "0.22 eV, 14% of their mean size", "signs": "agree"}, "energy_over_that_on_the_face_eV": {"rev-vdW-DF2": 1.64, "RPBE": 1.62, "BEEF-vdW": 1.67, "r²SCAN+rVV10": 1.82, "range": "0.20 eV, 12% of their mean size", "signs": "agree"}, "in_rev-vdW-DF2": {"depth_Å": 2.44, "height_over_the_clean_face's_outermost_atoms_Å": -2.74, "nearest_neighbours_Å": {"Ru": [1.68, 1.69], "Si": [1.86, 1.86]}, "bader_charge_e": -0.35, "largest_move_of_a_film_atom_Å": 0.18, "strain_energy_of_the_film_without_its_guests_on_the_structures_mesh_eV": 0.38, "wavenumbers_cm-1": "699 1115 1730", "it_and_its_neighbours_Å": "H 0.00 0.00 -2.74; Ru 1.50 0.52 -2.19; Ru -0.53 -0.19 -4.33; Si -1.10 1.30 -2.00; Si -0.03 -1.71 -2.00"}}}, "barriers": {"rates": "By transition-state theory for one atom, at kT/h over the highest in free energy of the top and the two states, with no tunnelling or count of equivalent paths. Only that atom vibrates, harmonically and as in rev-vdW-DF2, with modes under 50 cm⁻¹ raised to that. At a top it has the two modes across its own motion.", "°C": [200, 300, 400], "from the face to the shallow state": {"route": "PET-MAD had no route, so DFT searched from the straight line between the buried state and a near site on the face.", "inward": {"barrier_eV": {"rev-vdW-DF2": 1.17, "RPBE": 1.15, "BEEF-vdW": 1.18, "r²SCAN+rVV10": 1.22, "range": "0.07 eV, 6% of their mean size"}, "rev-vdW-DF2_zero_point_change_to_the_top_eV": -0.08, "rev-vdW-DF2_prefactor_at_300_°C_per_s": "7.6e+12", "log10_rate_constant_per_s": {"rev-vdW-DF2": [1.2, 3.3, 4.7], "RPBE": [1.4, 3.5, 4.9], "BEEF-vdW": [1.0, 3.2, 4.7], "r²SCAN+rVV10": [0.6, 2.8, 4.4], "range": [0.8, 0.7, 0.5]}}, "outward": {"barrier_eV": {"rev-vdW-DF2": 0.07, "RPBE": 0.03, "BEEF-vdW": 0.03, "r²SCAN+rVV10": 0.03, "range": "0.04 eV, of values near zero"}, "rev-vdW-DF2_zero_point_change_to_the_top_eV": -0.04, "rev-vdW-DF2_prefactor_at_300_°C_per_s": "1.0e+13", "log10_rate_constant_per_s": {"rev-vdW-DF2": [12.7, 12.8, 12.9], "RPBE": [13.0, 13.1, 13.1], "BEEF-vdW": [13.0, 13.1, 13.1], "r²SCAN+rVV10": [13.0, 13.1, 13.1], "range": [0.3, 0.3, 0.2]}}, "top_in_rev-vdW-DF2": {"depth_Å": -0.23, "height_over_the_clean_face's_outermost_atoms_Å": -0.01, "nearest_neighbours_Å": {"Si": [1.83, 1.83], "Ru": [1.92, 1.96]}, "bader_charge_e": -0.36, "largest_move_of_a_film_atom_Å": 0.42, "strain_energy_of_the_film_without_its_guests_on_the_structures_mesh_eV": 0.44, "wavenumbers_cm-1": "353 996", "it_and_its_neighbours_Å": "H 0.00 0.00 -0.01; Si -0.62 1.71 0.21; Si 0.59 -1.73 0.19; Ru 1.81 0.64 -0.15; Ru -1.84 -0.66 -0.15"}, "minima_on_its_two_sides_in_rev-vdW-DF2": {"outer": {"is": "on the face", "depth_Å": -1.64, "eV_against_the_top_on_the_structures_mesh": -1.19}, "inner": {"is": "shallow", "depth_Å": 0.34, "eV_against_the_top_on_the_structures_mesh": -0.07}}}, "from the shallow state to the deep state": {"route": "PET-MAD had no route, so DFT searched from the straight line between the two states.", "inward": {"barrier_eV": {"rev-vdW-DF2": 0.72, "RPBE": 0.68, "BEEF-vdW": 0.69, "r²SCAN+rVV10": 0.79, "range": "0.11 eV, 15% of their mean size"}, "rev-vdW-DF2_zero_point_change_to_the_top_eV": 0.03, "rev-vdW-DF2_prefactor_at_300_°C_per_s": "6.0e+12", "log10_rate_constant_per_s": {"rev-vdW-DF2": [4.7, 6.2, 7.1], "RPBE": [5.2, 6.5, 7.5], "BEEF-vdW": [5.1, 6.4, 7.4], "r²SCAN+rVV10": [3.9, 5.5, 6.6], "range": [1.3, 1.0, 0.9]}}, "outward": {"barrier_eV": {"rev-vdW-DF2": 0.18, "RPBE": 0.17, "BEEF-vdW": 0.17, "r²SCAN+rVV10": 0.17, "range": "0.01 eV, 6% of their mean size"}, "rev-vdW-DF2_zero_point_change_to_the_top_eV": -0.06, "rev-vdW-DF2_prefactor_at_300_°C_per_s": "1.0e+13", "log10_rate_constant_per_s": {"rev-vdW-DF2": [11.6, 11.9, 12.1], "RPBE": [11.8, 12.0, 12.2], "BEEF-vdW": [11.8, 12.0, 12.2], "r²SCAN+rVV10": [11.8, 12.1, 12.2], "range": [0.2, 0.2, 0.1]}}, "top_in_rev-vdW-DF2": {"depth_Å": 1.86, "height_over_the_clean_face's_outermost_atoms_Å": -2.22, "nearest_neighbours_Å": {"Ru": [1.68, 2.02, 2.06], "Si": [1.77, 1.78]}, "bader_charge_e": -0.36, "largest_move_of_a_film_atom_Å": 0.22, "strain_energy_of_the_film_without_its_guests_on_the_structures_mesh_eV": 0.47, "wavenumbers_cm-1": "1151 1456", "it_and_its_neighbours_Å": "H 0.00 0.00 -2.22; Ru 1.59 0.55 -2.21; Si -1.14 1.35 -2.09; Si -0.03 -1.77 -2.10; Ru -0.46 -0.17 -0.26; Ru -0.48 -0.18 -4.22"}, "minima_on_its_two_sides_in_rev-vdW-DF2": {"outer": {"is": "shallow", "depth_Å": 1.31, "eV_against_the_top_on_the_structures_mesh": -0.19}, "inner": {"is": "deep", "depth_Å": 2.44, "eV_against_the_top_on_the_structures_mesh": -0.19}}}}, "run_times": ["rev-vdW-DF2 single points on a crystal at several volumes in VASP (2 atoms): 370 s on 16 vCPUs (AMD EPYC).", "RPBE single points on a crystal at several volumes in VASP (2 atoms): 31 s on 16 vCPUs (AMD EPYC).", "BEEF-vdW single points on a crystal at several volumes in VASP (2 atoms): 431 s on 16 vCPUs (AMD EPYC).", "r²SCAN+rVV10 single points on a crystal at several volumes in VASP (2 atoms): 89 s on 16 vCPUs (AMD EPYC).", "a search with the learned potential PET-MAD, 4 runs (72 to 73 atoms): 38 to 323 s each on 16 vCPUs (AMD EPYC).", "rev-vdW-DF2 relaxation of a slab in VASP, with the learned potential PET-MAD choosing the steps, 12 runs (72 to 73 atoms): 868 to 4,812 s each on 16 vCPUs (AMD EPYC, Intel Xeon).", "rev-vdW-DF2 single point on a slab in VASP, with Bader's charges by critic2, 7 runs (72 to 73 atoms): 476 to 1,112 s each on 16 vCPUs (AMD EPYC).", "RPBE, BEEF-vdW and r²SCAN+rVV10 single points on a slab in VASP, 6 runs (72 to 73 atoms): 2,188 to 3,474 s each on 16 vCPUs (AMD EPYC).", "rev-vdW-DF2 test for spin in VASP (72 atoms): 4,299 s on 16 vCPUs (AMD EPYC).", "rev-vdW-DF2 test for spin, force constants of a guest, and single point without it in VASP, 5 runs (73 atoms): 3,151 to 3,725 s each on 16 vCPUs (AMD EPYC).", "rev-vdW-DF2 band between two minima in VASP, with the learned potential PET-MAD choosing the steps, 2 runs (73 atoms): 7,760 to 18,073 s each on 32 vCPUs (AMD EPYC).", "rev-vdW-DF2 relaxation of a molecule, and its single points in four functionals, in VASP (2 atoms): 132 s on 16 vCPUs (AMD EPYC)."]}